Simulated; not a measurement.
{"property": "XPS core-level shifts at a defect", "host": "rhombohedral LaAlO₃", "formula": "LaAlO3", "space_group": "R-3c", "defect": "Hf on a site of Al next to Sr on a site of La", "symbol": "Hf_Al–Sr_La(0)", "charge": 0, "series": ["Core-level shifts of Hf in rhombohedral LaAlO₃", "Core-level shifts of Sr in rhombohedral LaAlO₃", "Core-level shifts of the host's atoms around a guest on a site of Al next to Sr on a site of La in rhombohedral LaAlO₃"], "method": "Every value is calculated by DFT, and not measured, in the plane-wave PAW program VASP 6.6.1. The cell has 160 sites, on a lattice from r²SCAN in our DFT code, with one mean-value k-point, a cutoff of 410 eV and the PAW files Al_GW, Hf_sv_GW, La, O and Sr_sv. The start is the lowest state of this charge in an earlier search of many sites, shapes and spins, in r²SCAN and HSE06. Its relaxation is in the meta-GGA r²SCAN, as a closed shell. That state's bonds, charges and core levels are used to choose at most three atoms, within 5.5 Å of the defect. On that structure, r²SCAN, the screened hybrid HSE06 and the GGA PBEsol give each one's binding energy as the difference of two total energies (ΔSCF), without and with a whole core hole. Its electron leaves the cell, the valence electrons relax, and the atoms and the other core electrons are held. The hole has no spin, and there is no spin–orbit coupling. Such an energy holds a constant of the PAW file, so only its shift is given, from a reference in the same supercell. Our own code aligns each cell with the perfect one by its far atoms' core levels, and takes out the potential of a charged defect's images, as Kumagai and Oba's point charges (Phys. Rev. B 89, 195205) in the crystal's calculated static permittivity. Bader charges are from critic2, with the smooth valence density summed in the whole density's basins, so they can differ from all-electron ones. The warm-ups start from neutral atoms' density, which in a charged cell draws a harmless warning from VASP's mixer (BRMIX).", "definitions": "A positive shift is to a higher binding energy. It's that between two peaks of one sample, with one Fermi level, in the limit of few defects. A defect that moves the Fermi level also moves all the peaks together, which isn't counted. A charged defect's own potential is counted, with no screening by free carriers or by a nearby defect of the other sign. The initial-state part is from the Kohn–Sham core level in the ground state, and the screening part is the rest, which is negative where the electrons screen the hole better than at the reference. The final state is the one that an SCF with a closed shell reached, and there are no satellites, widths or intensities. Few atoms lie beside a dilute defect, so a shift doesn't show that its peak could be seen. A small v is a vacancy.", "lab_check": "This method missed its lab check, whose mark was a mean miss of 25%. On 36 shifts of a host's atom with one or two known bonds changed, r²SCAN's mean miss was 0.63 eV, or 56% of the measured shifts' mean size (59% in HSE06 and 52% in PBEsol). Of the 34 that were measured at 0.3 eV or more, it gave 33 the right sign and 1 almost no shift, but it gave the smaller shift of Si–H in silicon the wrong sign. All are lines of O, C, Si, Ge or As, so no metal's line was checked, and none was measured at a lone defect in a bulk crystal. They are of the same bond at a surface, at an interface or in a film, where its strain, screening and charge differ. Our shift was too large in 13 of the 14 where our defect was charged (mostly O–H), and too small in 15 of the 22 where it was neutral. On 6 shifts between two forms of a guest, mostly in heavily doped or implanted samples, r²SCAN's mean miss was 2.55 eV (89%), with every sign right. Most of that miss is from two shifts in SiO₂ between forms of opposite charge, which it made about 2.5 times too large.", "known_error": "In our tests in r²SCAN, a cell about twice as large moved 35 shifts at 16 charged defects by a mean 0.02 eV (1.5% of their mean size) and at most 0.08, and 12 shifts at 6 neutral ones by a mean 0.04 eV (6%) and at most 0.15, at a deep defect in silicon. A cutoff of 600 eV with harder PAW files for the light elements moved 20 shifts by a mean 0.01 eV (0.7%). Like atoms' core levels in the perfect cells differ by up to 0.04 eV, and mostly by under 0.01, so a shift of under 0.1 eV means little. Searching 61 defects again, with three times the random moves, found a lower state at 7 of their 183 stable charges (4%).", "notes": ["A list of an atom's neighbours stops at twelve or fourteen, and may skip mere contacts, so more atoms can lie within its range of lengths.", "In our tests on a few gas molecules, this PAW file for Hf, with its frozen core, made Hf 4f shifts from the HfO₂ molecule's line about 0.3 eV (19%) larger than all-electron ΔSCF's in PySCF."], "lines": [{"line": "Hf 4f", "atom": "Hf1", "which": "the defect's own Hf", "neighbours_in_r²SCAN": "6 O at 2.00 to 2.03 Å", "Bader_charge_in_r²SCAN_e": 2.52, "against": "the line of Hf_Al(+1) in the same crystal", "shift_eV": {"r²SCAN": -0.14, "HSE06": -0.14, "PBEsol": -0.13}, "agreement_between_methods": "The three methods agree on the sign. They span 0.01 eV, or 7% of their mean size.", "parts_in_r²SCAN_eV": {"initial_state": -0.14, "screening": 0.0}, "alignment_and_images_included_in_r²SCAN_eV": -0.23, "reference_sites_in_r²SCAN": [{"neighbours": "6 O at 2.02 Å", "Bader_charge_e": 2.52}]}, {"line": "Sr 3d", "atom": "Sr2", "which": "the defect's own Sr", "neighbours_in_r²SCAN": "12 O at 2.54 to 3.00 Å and 2 Al at 3.18 to 3.24 Å", "Bader_charge_in_r²SCAN_e": 1.6, "against": "the line of Sr_La(-1) in the same crystal", "shift_eV": {"r²SCAN": 0.22, "HSE06": 0.23, "PBEsol": 0.21}, "agreement_between_methods": "The three methods agree on the sign. They span 0.02 eV, or 9% of their mean size.", "parts_in_r²SCAN_eV": {"initial_state": 0.22, "screening": 0.0}, "alignment_and_images_included_in_r²SCAN_eV": 0.2, "reference_sites_in_r²SCAN": [{"neighbours": "12 O at 2.58 to 2.87 Å and 2 Al at 3.27 Å", "Bader_charge_e": 1.61}]}, {"line": "O 1s", "atom": "O4", "which": "the O whose bonds the defect changes most, or one of several such, which is on or near a site of its own, 2.0 Å from the nearest part of the defect", "neighbours_in_r²SCAN": "1 Al at 1.85 Å, 1 Hf at 2.01 Å, 3 La at 2.53 to 2.99 Å and 1 Sr at 2.79 Å", "Bader_charge_in_r²SCAN_e": -1.46, "against": "the line of O in the perfect crystal", "shift_eV": {"r²SCAN": 0.28, "HSE06": 0.29, "PBEsol": 0.24}, "agreement_between_methods": "The three methods agree on the sign. They span 0.05 eV, or 19% of their mean size.", "parts_in_r²SCAN_eV": {"initial_state": 0.33, "screening": -0.05}, "alignment_and_images_included_in_r²SCAN_eV": -0.04, "reference_sites_in_r²SCAN": [{"neighbours": "2 Al at 1.90 Å and 4 La at 2.52 to 2.85 Å", "Bader_charge_e": -1.55}]}], "structure_in_r²SCAN": {"shape": "One Hf lies on a 6-fold site of Al, with 6 O at 2.00 to 2.03 Å. One Sr lies on a 12-fold site of La, with 12 O at 2.54 to 3.00 Å. Those two atoms are 3.35 Å apart.", "largest_force_eV_per_Å": 0.02, "triplet_above_the_closed_shell_at_this_structure_and_k_point_eV": 4.65, "nearest_and_most_shifted_atoms": {"columns": "atom, x, y and z (Å from the defect's middle), Bader charge (e), and initial-state shift (eV; Hf 4f, O 1s and Sr 3d) from its own site in the perfect crystal, or for one of the defect's own atoms from its reference", "rows": ["Hf1 1.367 -0.797 -0.554 +2.52 -0.14", "Sr2 -1.367 0.798 0.555 +1.60 +0.22", "O3 -0.120 -1.473 0.602 -1.46 +0.25", "O4 0.099 0.214 -1.744 -1.46 +0.33", "O5 1.637 0.836 0.596 -1.46 +0.38", "O6 1.142 -2.435 -1.726 -1.46 +0.36", "O7 2.696 -1.832 0.575 -1.46 +0.36", "O8 2.923 -0.196 -1.712 -1.46 +0.35", "O9 -3.904 0.743 0.536 -1.57 -0.15", "O10 0.009 2.986 0.508 -1.57 -0.19", "O11 -2.594 1.655 2.753 -1.57 -0.07", "O12 0.134 1.389 2.741 -1.56 -0.11", "O13 -2.581 -0.173 -1.678 -1.56 -0.10", "O14 -1.487 2.352 -1.717 -1.56 -0.14", "O15 -2.716 3.204 0.535 -1.56 -0.03", "O16 -1.489 -0.844 2.789 -1.56 -0.14"]}, "references": {"Hf_Al(+1)": "One Hf lies on a 6-fold site of Al, with 6 O at 2.02 Å.", "Sr_La(-1)": "One Sr lies on a 12-fold site of La, with 12 O at 2.58 to 2.87 Å."}, "primitive_cell_Å": ["-2.6844 1.5498 4.3704", "-2.6844 -1.5498 -4.3704", "0.0000 -3.0997 4.3704"], "supercell_matrix": [[-1, 1, -1], [-1, 1, 3], [3, 1, -1]], "nearest_image_Å": 13.1}, "run_times": ["r²SCAN relaxation in VASP, with core levels and a triplet's single point, 3 runs (160 atoms): 1,157 to 2,124 s each on 16 vCPUs (AMD EPYC, Intel Xeon).", "r²SCAN relaxation of the perfect cell in VASP, with core levels (160 atoms): 335 s on 16 vCPUs (Intel Xeon).", "r²SCAN single point in VASP, and its Bader charges in critic2, 4 runs (160 atoms): 305 to 449 s each on 16 vCPUs (AMD EPYC, Intel Xeon).", "r²SCAN single points without a core hole and with each, in VASP, from a semilocal warm-up, 4 runs (160 atoms): 613 to 1,397 s each on 16 vCPUs (AMD EPYC, Intel Xeon).", "HSE06 single point without a core hole, in VASP, from a semilocal warm-up, 4 runs (160 atoms): 1,914 to 2,830 s each on 16 vCPUs (AMD EPYC, Intel Xeon).", "HSE06 single point with a core hole, in VASP, from a semilocal warm-up, 6 runs (160 atoms): 1,308 to 2,710 s each on 16 vCPUs (AMD EPYC, Intel Xeon).", "PBEsol single points without a core hole and with each, in VASP, from a semilocal warm-up, 4 runs (160 atoms): 439 to 939 s each on 16 vCPUs (AMD EPYC, Intel Xeon).", "PBEsol single point without a core hole, in VASP, from a semilocal warm-up (160 atoms): 353 s on 16 vCPUs (AMD EPYC)."]}